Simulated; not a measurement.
{"formula": "CdNiGe2O6", "space_group": "C2/c", "property": "effective masses", "method": {"name": "r²SCAN+U without spin–orbit coupling or phonons, as the bare bands' conductivity masses, averaged over each edge's carriers at 300 K", "program": "The DFT code and BoltzTraP2 26.3.1"}, "notes": ["A carrier's mass is the harmonic mean over directions.", "The distance to the next band is the least at one k-point, among the states within 0.1 eV of the edge.", "The moments are held in their order, which a real crystal may have lost at 300 K. Another order, even of nearly the same energy, can halve or double a heavy mass.", "Values are capped at 50 mₑ. A heavier mass is only rough, and the interpolation's noise can make it far too light.", "These masses can depend strongly on the U, and with the same U two codes differed by a quarter in one of our tests. Real carriers in such a crystal may hop as small polarons, which are left out.", "The remaining notes are on the crystal's structure and ground state.", "In our tests on oxides of divalent Mn or Ni, the gap in r²SCAN with a U was mostly too narrow, by up to 1.8 eV.", "r²SCAN+U can choose the wrong magnetic order, or give one to a crystal that really has none."], "caution": "Some of these results are doubtful; see the notes after them.", "structure": {"cell": {"a": 9.948, "b": 9.093, "c": 5.334, "beta": 103.65}, "sites": [["Cd", "4e", 0, 0.2138, 0.25], ["Ni", "4e", 0, 0.5899, 0.25], ["Ge", "8f", 0.2081, 0.0946, 0.7867], ["O", "8f", 0.1123, 0.4164, 0.1278], ["O", "8f", 0.129, 0.2528, 0.648], ["O", "8f", 0.1417, 0.0502, 1.0616]], "relaxed_in": "r²SCAN+U (U = 2.4 eV on Ni)", "starting_structure": "a calculated one from the Alexandria database"}, "values": {"electron_mass_mₑ": 0.31, "electron_masses_by_direction_mₑ": {"at 2° from the normal to the ab plane": 0.29, "at 2° from a": 0.32, "along b": 0.33}, "electron_density_of_states_mass_mₑ": 0.31, "effective_density_of_conduction_states_at_300_K_per_cm3": 4.3e+18, "distance_to_the_next_conduction_band_of_its_spin_eV": 1.86, "hole_mass_mₑ": 5.8, "hole_masses_by_direction_mₑ": {"along c": 2.2, "along b": 22, "normal to the bc plane": "over 50"}, "hole_density_of_states_mass_mₑ": 9.9, "effective_density_of_valence_states_at_300_K_per_cm3": 7.8e+20, "distance_to_the_next_valence_band_of_its_spin_eV": 0.0}, "ground_state": {"method": "r²SCAN+U", "program": "dft", "energy_above_hull_meV_per_atom": 9, "magnetic_order": "antiferromagnetic"}, "notes_on_the_results": {"notes": ["Holes: 2.18 mₑ along c, 21.9 along b and 100 normal to the bc plane, with a harmonic mean of 5.84. Their density-of-states mass, with all bands and valleys, is 9.92 mₑ. At the edge's own wavevector, the next band of its spin lies 0.24 eV lower. Among the states within 0.1 eV of the edge, that vertical distance falls to zero.", "The magnetic cell is twice as large as the crystal's primitive cell. That folds the bands, so the next band can be the same one, brought from another wavevector.", "The remaining notes are on the crystal's structure and ground state.", "The crystal's relaxation moved far from the starting structure."], "on_the_method": {"known_error": "We have no test on magnets or on bands as narrow as its holes', whose masses depend strongly on the functional and the U, and whose real carriers often hop as small polarons."}}, "run_times": {"this_property": ["r²SCAN+U single point with band energies, 9 runs (40 atoms, 80 k-points, spin-polarised): from 35 s (bands at 1 k-point) to 5.3 min (bands at 242 k-points) on 16 vCPUs (Intel Xeon), summing to 29 min.", "BoltzTraP2, band interpolation and Boltzmann transport (40 atoms, 12 bands, 608 irreducible k-points): 20 s on 4 vCPUs (Intel Xeon).", "Together these used 7.8 vCPU-hours."]}}